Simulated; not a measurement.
{"film": "amorphous In–Ga oxide (In:Ga = 3:1)", "defect": "two H in an oxygen vacancy", "method": "Plane-wave PAW DFT in VASP 6.6.1, with the potentials In_d, Ga_d_GW, Zn, O and H, at 450 eV, in a periodic amorphous cell of about 72 metal atoms, made self-consistent at the one k-point (¼, ¼, ¼). Each run begins with a rough one in PBEsol, which in a charged cell gives a BRMIX warning, as it starts from neutral atoms. Every run is a single point at a structure that r²SCAN relaxed in our DFT code, in a cell that a learned potential had quenched. A defect's structure is a minimum from a search about one site. It needn't be the lowest there, nor its charge the stable one. The cell has one defect for about 100 O, and a uniform background cancels any charge. Its O are matched to the perfect film's by the least movement, which also names any vacant site, and a distance from the defect is from the nearest of that site and its H. r²SCAN and LAK are meta-GGAs, and HSE06 is a screened hybrid. A quadrupole coupling, as NMR sees it, is C_Q = eQV_zz/h, where V_zz is the largest principal value in size of the electric field gradient at the nucleus, with the atoms at rest and no spin. η is that tensor's asymmetry, from 0 to 1, and near 1 the sign of C_Q means little. Q is 2.85783 for ²H, −25.58 for ¹⁷O, 772 for ¹¹⁵In, 107 for ⁷¹Ga and 122 for ⁶⁷Zn, in mb (Pyykkö, Mol. Phys. 116, 1328, 2018), the last good to 8%. The cores are frozen, so their polarisation is left out. The atoms described are any H, any hydroxyl's O, the nearest metal to any H on metal and, where electrons are trapped, the nearby metal or pair of metals whose spheres gain most s electrons in r²SCAN. Beside an H, those must also match the metals that hold the electrons in our DFT code. If that leaves no O or no metal, the most changed one is added, which is that within 4 Å whose 1s level the defect moves most, up or down. In, Ga and Zn count as bonded to O within 2.65, 2.35 and 2.5 Å, and to H within 2.45, 2.2 and 2.25, and H to O within 1.3.", "film's_making": "The film is modelled by 8 cubic, periodic and stoichiometric cells of 180 atoms, with no surface and no hydrogen of their own. A learned potential cooled each from a melt, at 10 K/ps from 1,900 to 700 K, at no pressure. r²SCAN relaxed the cells to zero pressure, though a cube keeps a shear stress of about 1 GPa, and aged them: it put a vacancy (neutral, and +2) or a proton at each O, or a hydride beside each metal atom, relaxed, undid that and relaxed again, and kept any form that was over 0.04 eV lower with no O–O or metal–metal bond. A wider search can still find lower ones. A sputtered or ALD film isn't made so, and its structure may differ.", "known_errors": "Against PySCF's r²SCAN with all electrons in 11 small molecules, the gradients at In, Ga and Zn were on average 10 to 12% too small with the usual potentials, and 2 to 4% with semicore ones, which free the next s and p shells. With either they were about 4% too small at O, and 3% too large at H. In four cells of amorphous InGaZnO₄, semicore potentials raised In's by 10%, Ga's by 9% and Zn's by 4%. No value here is corrected for that. In five defects' cells with the usual potentials, a cutoff of 600 eV or four k-points moved an element's in r²SCAN by under 1% on average. No larger cell was tried, and no second code has repeated a film.", "lab_check": "Against seven measured couplings of Zn, Ga and O in crystalline oxides and hydroxides, r²SCAN's median miss was 20%, which misses our bar of 15%, LAK's 20% and HSE06's 18%. r²SCAN's were 20 to 26% too small at three Ga, 43% at the one Zn, and up to 17% too large at three O. With semicore potentials, which we tried afterwards, its median miss was 18%. We found none at In or H, or in a film.", "series": "Quadrupole couplings: pairs of H in oxygen vacancies in amorphous In–Ga oxide (In:Ga = 3:1)", "cell": {"name": "cell 3, site 142", "atoms_with_no_defect": "In54 Ga18 O108", "side_Å": 13.35, "film's_density_g/cm³": 6.51}, "charge": "0", "hydrogen_is": "two H on metals", "metals_about_the_vacant_site_in_the_perfect_film": "InGa2", "atoms_within_4_Å_of_the_defect_or_described_below,_by_their_numbers_in_this_cell,_xyz_in_Å": "the vacant site: 0.77 -0.27 -0.21; H 179: 0.00 0.00 0.00; H 180: 1.73 -0.87 -0.55; Ga 70: 0.26 0.75 1.32; Ga 56: 2.61 0.38 -0.29; In 19: -1.01 0.07 -1.65; O 110: -2.06 -1.33 -0.50; O 168: 2.07 0.80 1.65; O 104: 2.43 -3.19 -1.29; O 178: 3.25 -0.18 -2.47; O 150: -0.67 -0.26 2.52; O 139: 4.27 -0.41 0.09; O 137: -2.10 1.59 -0.62; O 80: 0.60 1.23 -2.48; In 13: 4.07 -1.93 -1.57; Ga 63: 0.68 -3.15 -1.71; In 49: -1.43 -2.05 1.29; O 98: 0.00 -1.65 -2.67; O 92: -0.15 2.52 1.45; O 169: 2.48 2.14 -0.73; In 52: 1.54 -0.49 -3.54; O 148: -0.44 -3.49 -0.34; In 12: -1.82 3.34 0.46; O 91: -3.19 -0.70 2.06; Ga 61: 1.51 2.98 -2.19; O 155: -2.01 0.93 -3.32", "nuclei": [{"nucleus": "²H of atom 179", "is": "an H on metal", "neighbours_(and_how_many_O_each_metal_has)": "Ga at 1.54 Å (3 O), In at 1.94 Å (5 O); nearest O at 2.50 and 2.62 Å; H at 2.02 Å", "C_Q_MHz": {"r²SCAN": 0.106, "LAK": 0.11, "HSE06": 0.108}, "η": {"r²SCAN": 0.07, "LAK": 0.07, "HSE06": 0.08}}, {"nucleus": "²H of atom 180", "is": "an H on metal", "neighbours_(and_how_many_O_each_metal_has)": "Ga at 1.55 Å (4 O); nearest O at 2.53 and 2.54 Å; H at 2.02 Å", "C_Q_MHz": {"r²SCAN": 0.076, "LAK": 0.079, "HSE06": 0.077}, "η": {"r²SCAN": 0.09, "LAK": 0.1, "HSE06": 0.08}}, {"nucleus": "¹⁷O of atom 178", "is": "the most changed O within 4 Å", "neighbours_(and_how_many_O_each_metal_has)": "In at 2.04 Å (5 O), In at 2.13 Å (6 O), In at 2.14 Å (6 O), Ga at 2.34 Å (4 O)", "from_the_defect_Å": 2.54, "in_the_perfect_film": "Ga at 1.98 Å (4 O), In at 2.07 Å (5 O), In at 2.17 Å (6 O), In at 2.29 Å (6 O)", "moved_from_there_Å": 0.26, "in_the_perfect_film_in_r²SCAN": {"C_Q_MHz": -1.98, "η": 0.42}, "C_Q_MHz": {"r²SCAN": 2.22, "LAK": 2.04, "HSE06": 2.4}, "η": {"r²SCAN": 0.34, "LAK": 0.43, "HSE06": 0.31}}, {"nucleus": "⁷¹Ga of atom 70", "is": "the nearest metal to an H on metal", "neighbours": "O at 1.82, 1.83 and 1.83 Å; H at 1.54 Å; nearest metal Ga at 2.87 Å", "from_the_defect_Å": 1.54, "in_the_perfect_film": "O at 1.82, 1.82, 1.83 and 1.84 Å; nearest metal Ga at 2.80 Å", "moved_from_there_Å": 0.14, "in_the_perfect_film_in_r²SCAN": {"C_Q_MHz": 14.4, "η": 0.14}, "C_Q_MHz": {"r²SCAN": -12.4, "LAK": -12.2, "HSE06": -12.5}, "η": {"r²SCAN": 0.22, "LAK": 0.23, "HSE06": 0.21}}, {"nucleus": "⁷¹Ga of atom 56", "is": "the nearest metal to an H on metal", "neighbours": "O at 1.82, 1.87, 2.06 and 2.34 Å; H at 1.55 Å; nearest metal Ga at 2.87 Å", "from_the_defect_Å": 1.55, "in_the_perfect_film": "O at 1.81, 1.87, 1.88 and 1.98 Å; nearest metal Ga at 2.80 Å", "moved_from_there_Å": 0.26, "in_the_perfect_film_in_r²SCAN": {"C_Q_MHz": 22.6, "η": 0.72}, "C_Q_MHz": {"r²SCAN": -34.0, "LAK": -34.3, "HSE06": -35.0}, "η": {"r²SCAN": 0.92, "LAK": 0.93, "HSE06": 0.91}}], "other_atoms_within_4_Å": {"columns": "the atom (and its neighbours), its distance from the defect in Å, C_Q in MHz in the perfect film in r²SCAN, the same here in r²SCAN, LAK and HSE06, and η here in r²SCAN", "rows": ["In 19 (5 O and 1 H, was 6 O) 1.94 134 -169 -169 -179 0.84", "O 110 (In3) 2.50 5.74 5.86 5.43 6.15 0.44", "O 168 (In2Ga2, was In2Ga) 2.51 1.58 2.86 2.63 3.00 0.60", "O 104 (In2Ga) 2.53 5.23 5.30 4.82 5.54 0.37", "O 150 (In3Ga) 2.62 -1.82 2.17 2.09 2.23 0.92", "O 139 (In2Ga2, was InGa2) 2.66 -3.98 -2.32 -2.21 -2.38 0.21", "O 137 (In3) 2.71 5.73 5.72 5.22 6.07 0.65", "O 80 (In3Ga) 2.72 -2.90 -2.91 -2.78 -2.99 0.44", "In 13 (6 O) 2.76 -184 -202 -201 -213 0.48", "Ga 63 (4 O) 2.77 20.6 20.6 20.6 21.2 0.60", "In 49 (6 O) 2.81 -280 -306 -304 -324 0.02", "O 98 (In3Ga) 2.85 -1.77 -1.43 -1.32 -1.53 0.62", "O 92 (In2Ga) 2.91 4.52 4.74 4.37 5.04 0.16", "O 169 (InGa2) 3.00 4.05 4.41 4.10 4.61 0.85", "In 52 (5 O) 3.02 185 188 186 199 0.93", "O 148 (InGa2) 3.41 6.07 6.12 5.76 6.30 0.18", "In 12 (5 O) 3.83 254 249 247 261 0.17", "O 91 (In3Ga) 3.87 -2.51 -2.18 -2.06 -2.24 0.84", "Ga 61 (5 O) 3.88 7.4 7.4 7.4 7.7 0.66", "O 155 (In4) 3.99 1.88 1.70 1.48 1.90 0.21"]}, "run_times": ["r²SCAN ground state, with core levels and field gradients, in VASP, 2 runs (180 to 181 atoms): 660 to 792 s each on 16 vCPUs (AMD EPYC, Intel Xeon).", "LAK ground state, with core levels and field gradients, in VASP (181 atoms): 796 s on 16 vCPUs (Intel Xeon).", "HSE06 ground state, with core levels and field gradients, in VASP (181 atoms): 2,993 s on 16 vCPUs (Intel Xeon)."]}